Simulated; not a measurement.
{"formula": "ZrP2S6", "space_group": "P4_2/m", "property": "core-level binding energy in X-ray photoemission", "of": {"line": "Zr 3d5/2"}, "method": {"name": "HSE06 without the valence electrons' spin–orbit coupling, with a core electron taken out of one atom in a supercell of 36 atoms, and the valence electrons relaxed (ΔSCF)", "program": "dft", "known_error": "In our tests without moments, this calculation in HSE06 put 15 measured lines of elements past Ti too low by 0.4 to 2.8 eV, so only differences between one element's crystals should be set against measurements."}, "notes": ["The hole leaves the supercell charged. The DFT code adds 0.39 eV for its periodic images, with the electrons' permittivity of 5.0 to 6.9 that it gives in r²SCAN.", "Counted from the valence band's top, an energy tells as much of that top as of the atom's charge, and a spectrum that is counted from the Fermi level would lie higher.", "The energies are the calculation's own, with no measured line to set their scale. In the supercell, the DFT code's search for a lower state of the electrons was off. Satellites, vibrations and surfaces are left out.", "The remaining notes are on the crystal's structure and ground state.", "The gap in r²SCAN is typically 20 to 30% too narrow, by our tests."], "values": {"binding_energy_from_the_valence_band_top_eV": 179.29, "counted_from": "the valence band's top"}, "structure": {"cell": {"a": 6.8, "c": 9.548}, "sites": [["Zr", "2e", 0, 0, 0.25], ["P", "4j", 0.0554, 0.3431, 0], ["S", "4j", 0.1807, 0.8405, 0], ["S", "8k", 0.207, 0.3066, 0.1791]], "relaxed_in": "r²SCAN", "starting_structure": "a calculated one from the Materials Project"}, "ground_state": {"method": "r²SCAN", "program": "dft", "energy_above_hull_meV_per_atom": 0, "magnetic_order": "none"}, "notes_on_the_results": {"notes": ["The same calculation in plain r²SCAN gives 180.82 eV. Part of that difference is the core's own, and alike in all of the element's crystals."]}, "run_times": {"this_property": ["HSE06 single point (18 atoms, 32 k-points): 27 s on 16 vCPUs (AMD EPYC).", "r²SCAN DFPT permittivity and Born charges with their ground state (18 atoms, 54 k-points, further k-points of its own for the field's response): 27 s on 16 vCPUs (AMD EPYC).", "pydefect, image-charge correction: 2 s on 4 vCPUs (AMD EPYC).", "HSE06 ΔSCF core-level binding energy from a ground state and a spin-polarised core-hole run (36 atoms, 16 k-points): 9.2 min on 32 vCPUs (AMD EPYC).", "r²SCAN single point (18 atoms, 32 k-points): 7 s on 4 vCPUs (AMD EPYC).", "r²SCAN ΔSCF core-level binding energy from a ground state and a spin-polarised core-hole run (36 atoms, 16 k-points): 46 s on 16 vCPUs (AMD EPYC).", "Together these used 5.4 vCPU-hours."]}}